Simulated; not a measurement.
{"material": "amorphous Sc₀.₇Ta₀.₃O₁.₈ on GaN", "family": "amorphous insulators on GaN and silicon carbide", "design": {"channel": "GaN", "host": "Sc", "guest": "Ta", "share": 0.3, "nitrogen": 0}, "what": "one cell of amorphous Sc₀.₇Ta₀.₃O₁.₈", "formula": "Sc25Ta11O65", "method": "Quenched from the melt with the learned potential PET-MAD, which also gave the vibrations, and relaxed with its cell in r²SCAN (our DFT code). The gap with vibrations is from one snapshot, so its difference from the gap at rest is noisy. A gap is at Γ. It passes over one filled level for every 20 anions, and up to as many empty ones that are spread over fewer than ten atoms. Our DFT code is version 0.2.0, and VASP is version 6.6.1, in our patched build r10. PET-MAD gives forces in two ways, as the gradient of its energy and by a quicker direct prediction, which needn't agree with it. This cell was quenched with the gradient, and the glasses in the method's own check against measurements with the direct forces. The optical permittivity is from r²SCAN in VASP.", "check_against_measurements": {"summary": "Barriers for holes were compared with 18 photoemission values from three groups, mostly of simple oxides on GaN. A change of insulator within one group's values was 0.63 eV off, against 1.03 eV for predicting no change, but among the metal oxides alone it was hardly better than predicting no change. Barriers for electrons failed the same check (1.6 eV off, no better than no change), and oxynitrides, the interface's own dipole and the other properties are unchecked.", "properties": {"barrier for holes": {"bar": "missed, with an error in a change of 0.63 eV, where 0.5 was allowed and predicting no change gives 1.03", "least_change_taken_as_resolved": "0.65 eV"}}, "failed": {"barrier for electrons": "an error in a change of 1.63 eV, against a bar of 0.50 and 1.60 for predicting no change"}}, "known_limit": "Against 12 measured cases on GaN and SiC, ten of this method's conduction edges were within about 0.8 eV, as often high as low. MgO's was about 3 eV too low, and that of an oxide of Al and Ti 1.5 eV too high. So a change in the barrier for electrons between insulators was no better than predicting none.", "caveats": ["By our own rule, a cell is partly crystallised if its cations' strongest Bragg peak is over half a perfect crystal's. Glassy ones have 0.15 to 0.4 of it, and some lie between.", "The hybrid's gaps of these glasses can miss those of real films by about 2 eV either way. Silica's is 9.9 eV against a measured 8.9 (Afanas'ev and Stesmans, 2000), and MgO's barriers on GaN are 2.3 eV for holes and 0.1 for electrons, against a measured 1.2 and 2.8 (Supardan and colleagues, 2019)."], "quench_ps": 13.8, "partly_crystallised": false, "density_g_cm3": 5.387, "optical_permittivity_zz": 4.212, "gap_ev": {"r2scan": 4.126, "hse06": 5.241, "dielectric_dependent_pbe0": 5.893, "dielectric_dependent_pbe0_with_vibrations": 5.597}, "cations": {"Sc": {"anions_around": 6.0, "median_bond_angstrom": 2.101}, "Ta": {"anions_around": 6.0, "median_bond_angstrom": 2.0}}, "largest_force_left_ev_angstrom": 0.025, "structure_from_learned_potential": {"lattice_angstrom": [[10.888, 0.0, 0.0], [0.0, 10.888, 0.0], [0.0, 0.0, 10.888]], "sites_fractional": [["Sc", 0.0301, 0.8907, 0.9941], ["Sc", 0.6354, 0.1855, 0.1145], ["O", 0.6074, 0.989, 0.1965], ["Ta", 0.9907, 0.146, 0.1139], ["Ta", 0.6602, 0.6579, 0.6646], ["O", 0.7407, 0.6974, 0.4984], ["O", 0.4005, 0.4081, 0.4493], ["Sc", 0.6768, 0.3736, 0.8687], ["O", 0.6921, 0.2109, 0.9388], ["O", 0.9697, 0.2047, 0.9309], ["Sc", 0.728, 0.2173, 0.4205], ["O", 0.4221, 0.9728, 0.6769], ["O", 0.0318, 0.764, 0.3191], ["Ta", 0.0083, 0.1266, 0.5612], ["Ta", 0.739, 0.8667, 0.8603], ["Sc", 0.3607, 0.2584, 0.9738], ["Ta", 0.5176, 0.0333, 0.3563], ["O", 0.886, 0.7658, 0.0792], ["O", 0.8058, 0.8851, 0.3214], ["O", 0.4929, 0.1017, 0.0007], ["Sc", 0.8838, 0.6116, 0.8711], ["O", 0.9417, 0.0392, 0.6993], ["O", 0.1593, 0.1526, 0.6605], ["O", 0.8205, 0.4542, 0.9525], ["O", 0.8507, 0.9757, 0.9517], ["O", 0.3822, 0.0301, 0.2074], ["O", 0.0571, 0.6815, 0.6688], ["O", 0.6311, 0.8768, 0.0043], ["Sc", 0.2761, 0.1899, 0.2762], ["O", 0.5843, 0.1912, 0.306], ["Sc", 0.8994, 0.4163, 0.6459], ["Sc", 0.3519, 0.823, 0.7599], ["O", 0.6382, 0.0427, 0.4811], ["Sc", 0.4778, 0.4596, 0.1319], ["Ta", 0.2616, 0.4987, 0.3805], ["O", 0.4441, 0.5973, 0.0156], ["O", 0.801, 0.2926, 0.7348], ["O", 0.414, 0.791, 0.1724], ["O", 0.5232, 0.8504, 0.3862], ["Ta", 0.996, 0.6634, 0.1695], ["Sc", 0.9836, 0.9408, 0.3487], ["O", 0.5805, 0.583, 0.2797], ["O", 0.1331, 0.7623, 0.0856], ["O", 0.1159, 0.0317, 0.4636], ["Sc", 0.7547, 0.8842, 0.4954], ["O", 0.9868, 0.2946, 0.5263], ["O", 0.8125, 0.5692, 0.7008], ["O", 0.8156, 0.3463, 0.3197], ["O", 0.3403, 0.5611, 0.2302], ["O", 0.9809, 0.3308, 0.1378], ["Sc", 0.1835, 0.543, 0.7112], ["O", 0.1909, 0.3102, 0.9322], ["Sc", 0.0194, 0.6562, 0.4743], ["Sc", 0.8131, 0.4211, 0.1414], ["O", 0.1631, 0.5351, 0.5248], ["O", 0.9087, 0.5119, 0.4745], ["Sc", 0.4422, 0.552, 0.838], ["O", 0.374, 0.8673, 0.9479], ["O", 0.6718, 0.0165, 0.7951], ["Sc", 0.277, 0.0345, 0.5785], ["O", 0.4845, 0.3828, 0.9327], ["O", 0.4973, 0.7112, 0.7361], ["O", 0.0933, 0.5441, 0.2987], ["O", 0.853, 0.5737, 0.2345], ["O", 0.5145, 0.2508, 0.6705], ["O", 0.5666, 0.573, 0.5343], ["O", 0.2085, 0.864, 0.6301], ["Sc", 0.0294, 0.385, 0.9533], ["Ta", 0.5018, 0.406, 0.5937], ["Sc", 0.3032, 0.7092, 0.0332], ["O", 0.7162, 0.8291, 0.6801], ["O", 0.272, 0.6557, 0.8392], ["O", 0.5936, 0.4887, 0.7406], ["O", 0.9512, 0.8523, 0.536], ["O", 0.8762, 0.0863, 0.4484], ["O", 0.3414, 0.6646, 0.4342], ["O", 0.8114, 0.1325, 0.1498], ["O", 0.6664, 0.3688, 0.5082], ["O", 0.7111, 0.6892, 0.8647], ["O", 0.1212, 0.06, 0.0259], ["Sc", 0.8208, 0.1368, 0.8337], ["Sc", 0.7838, 0.927, 0.1452], ["Sc", 0.5024, 0.1014, 0.7778], ["Ta", 0.0393, 0.8516, 0.6933], ["O", 0.0204, 0.5587, 0.0278], ["O", 0.9246, 0.7982, 0.83], ["O", 0.3308, 0.1338, 0.8409], ["O", 0.0267, 0.4631, 0.7788], ["O", 0.3564, 0.4637, 0.6923], ["O", 0.3706, 0.1008, 0.4293], ["Sc", 0.9997, 0.3833, 0.3489], ["Sc", 0.1504, 0.1303, 0.8522], ["O", 0.0942, 0.1554, 0.2514], ["Sc", 0.7243, 0.5294, 0.4063], ["O", 0.6402, 0.3714, 0.1255], ["Ta", 0.4716, 0.9452, 0.0751], ["Ta", 0.4596, 0.7011, 0.3175], ["O", 0.9696, 0.969, 0.166], ["O", 0.1925, 0.3382, 0.3582], ["O", 0.3693, 0.2989, 0.1563], ["O", 0.1225, 0.9317, 0.8319]]}, "structure_after_r2scan": {"lattice_angstrom": [[10.677, 0.298, 0.178], [0.298, 11.142, 0.167], [0.178, 0.167, 10.777]], "sites_fractional": [["Sc", 0.0398, 0.8865, 0.0063], ["Sc", 0.6298, 0.1884, 0.1196], ["O", 0.6108, 0.9978, 0.2087], ["Ta", 0.995, 0.1476, 0.1099], ["Ta", 0.6606, 0.6657, 0.6654], ["O", 0.7638, 0.6973, 0.499], ["O", 0.4079, 0.4338, 0.4377], ["Sc", 0.6779, 0.3754, 0.8569], ["O", 0.6867, 0.2176, 0.9405], ["O", 0.9728, 0.2002, 0.9257], ["Sc", 0.7255, 0.2339, 0.4299], ["O", 0.4051, 0.9544, 0.6675], ["O", 0.0198, 0.7338, 0.3292], ["Ta", 0.9963, 0.1106, 0.5552], ["Ta", 0.7395, 0.8675, 0.8683], ["Sc", 0.3768, 0.2515, 0.9577], ["Ta", 0.5189, 0.0422, 0.3701], ["O", 0.8941, 0.7788, 0.0994], ["O", 0.8075, 0.8945, 0.3313], ["O", 0.4895, 0.1005, 0.0222], ["Sc", 0.8959, 0.6091, 0.849], ["O", 0.9352, 0.022, 0.7053], ["O", 0.1505, 0.1161, 0.6569], ["O", 0.8208, 0.4499, 0.9368], ["O", 0.8489, 0.9772, 0.9584], ["O", 0.3805, 0.0277, 0.2331], ["O", 0.0246, 0.6803, 0.6873], ["O", 0.6363, 0.8748, 0.0172], ["Sc", 0.279, 0.1993, 0.2779], ["O", 0.5872, 0.1935, 0.3196], ["Sc", 0.904, 0.4046, 0.6355], ["Sc", 0.333, 0.8253, 0.7848], ["O", 0.6131, 0.0555, 0.5198], ["Sc", 0.4676, 0.4543, 0.1173], ["Ta", 0.2523, 0.5097, 0.3693], ["O", 0.4534, 0.6063, 0.0094], ["O", 0.8011, 0.2831, 0.7261], ["O", 0.4454, 0.7946, 0.2059], ["O", 0.5467, 0.865, 0.4189], ["Ta", 0.9992, 0.6482, 0.1622], ["Sc", 0.9909, 0.9088, 0.35], ["O", 0.5908, 0.5911, 0.2838], ["O", 0.1398, 0.7484, 0.0948], ["O", 0.1058, 0.0233, 0.4455], ["Sc", 0.7463, 0.9016, 0.5045], ["O", 0.984, 0.2742, 0.5155], ["O", 0.8103, 0.5589, 0.6904], ["O", 0.8157, 0.3442, 0.3145], ["O", 0.3273, 0.5547, 0.2096], ["O", 0.9752, 0.3321, 0.1215], ["Sc", 0.1791, 0.5565, 0.6974], ["O", 0.1954, 0.2905, 0.9289], ["Sc", 0.9702, 0.6625, 0.4988], ["Sc", 0.8051, 0.4242, 0.1298], ["O", 0.1503, 0.561, 0.5108], ["O", 0.9176, 0.4957, 0.4645], ["Sc", 0.4316, 0.5631, 0.8341], ["O", 0.3712, 0.8681, 0.9787], ["O", 0.6664, 0.0172, 0.7989], ["Sc", 0.265, 0.0037, 0.5593], ["O", 0.4797, 0.3926, 0.9265], ["O", 0.4964, 0.7191, 0.7478], ["O", 0.0954, 0.5192, 0.2641], ["O", 0.8487, 0.5675, 0.2237], ["O", 0.5126, 0.2651, 0.6453], ["O", 0.5543, 0.6152, 0.5265], ["O", 0.1977, 0.8418, 0.6266], ["Sc", 0.0303, 0.3792, 0.9406], ["Ta", 0.4997, 0.4221, 0.5859], ["Sc", 0.3288, 0.7093, 0.0935], ["O", 0.7143, 0.8301, 0.6827], ["O", 0.2613, 0.6596, 0.8221], ["O", 0.5895, 0.4982, 0.729], ["O", 0.9487, 0.8566, 0.5412], ["O", 0.8488, 0.0824, 0.4681], ["O", 0.3325, 0.6742, 0.4074], ["O", 0.8154, 0.1353, 0.1476], ["O", 0.6722, 0.3952, 0.5062], ["O", 0.7197, 0.6925, 0.8614], ["O", 0.1304, 0.0539, 0.0252], ["Sc", 0.8185, 0.1323, 0.8408], ["Sc", 0.7897, 0.936, 0.1516], ["Sc", 0.5099, 0.0885, 0.7083], ["Ta", 0.034, 0.8527, 0.7037], ["O", 0.0118, 0.5617, 0.0068], ["O", 0.9253, 0.8015, 0.8498], ["O", 0.3563, 0.1317, 0.8228], ["O", 0.0335, 0.4525, 0.7616], ["O", 0.3522, 0.4742, 0.6859], ["O", 0.3655, 0.1113, 0.4413], ["Sc", 0.0104, 0.3648, 0.3277], ["Sc", 0.1706, 0.122, 0.8495], ["O", 0.0926, 0.1839, 0.2488], ["Sc", 0.7414, 0.5314, 0.3936], ["O", 0.6346, 0.3698, 0.1285], ["Ta", 0.4728, 0.9464, 0.0917], ["Ta", 0.4934, 0.7094, 0.3653], ["O", 0.9831, 0.9747, 0.1751], ["O", 0.2051, 0.3438, 0.3724], ["O", 0.3753, 0.2918, 0.1465], ["O", 0.1367, 0.9168, 0.8366]]}, "run_times": ["r²SCAN and HSE06 on the channel's crystal in our DFT code (4 atoms): 11 s on 16 vCPUs (Intel Xeon).", "melt and quench of the insulator on the channel with PET-MAD, 10 runs (289 atoms): 816 to 2,379 s each on 16 vCPUs (AMD EPYC, Intel Xeon).", "r²SCAN relaxation of the stack in our DFT code, 10 runs (379 atoms): 328 to 994 s each on 16 vCPUs (AMD EPYC, Intel Xeon).", "melt, quench and vibrations of the glass with PET-MAD, on its energy's gradient, 6 runs (101 atoms): 2,074 to 4,147 s each on 4 vCPUs (AMD EPYC, Intel Xeon).", "r²SCAN relaxation of the glass in our DFT code, 6 runs (101 atoms): 94 to 282 s each on 16 vCPUs (AMD EPYC, Intel Xeon).", "levels of the glass in our DFT code, once with HSE06 and twice with dielectric-dependent PBE0, 6 runs (101 atoms): 212 to 426 s each on 16 vCPUs (AMD EPYC, Intel Xeon)."]}